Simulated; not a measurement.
{"formula": "CuMg5O6", "space_group": "C2/m", "property": "altermagnetism and spin splitting", "method": {"name": "r²SCAN", "program": "dft", "known_error": "Its classing of a given order agreed with a second analysis for all 137 antiferromagnets in our tests, so it is as sure as the calculated order and structure."}, "notes": ["These values belong to the calculated collinear order, which may well not be the real one, and another order would have others.", "The remaining notes are on the crystal's structure and ground state.", "r²SCAN can choose the wrong magnetic order, or give one to a crystal that really has none."], "caution": "The crystal's structure or ground state is in some doubt; see the notes after the results.", "structure": {"cell": {"a": 5.244, "b": 8.795, "c": 5.247, "beta": 112.06}, "sites": [["Cu", "2a", 0, 0, 0], ["Mg", "2d", 0, 0.5, 0.5], ["Mg", "4g", 0, 0.3356, 0], ["Mg", "4h", 0, 0.1631, 0.5], ["O", "4i", 0.266, 0, 0.7349], ["O", "8j", 0.2433, 0.1667, 0.2465]], "relaxed_in": "r²SCAN", "starting_structure": "a calculated one from the Alexandria database"}, "values": {"is_altermagnet": false, "largest_spin_moment_within_a_sphere_μB": 0.67}, "ground_state": {"method": "r²SCAN", "program": "dft", "energy_above_hull_meV_per_atom": 42, "magnetic_order": "antiferromagnetic"}, "notes_on_the_results": {"notes": ["In the calculated order, spins are parallel out to 5.12 Å, and opposed in half of the Cu–Cu pairs at 5.25 Å and in all at 5.86 Å. The real crystal's pattern can be another.", "It isn't an altermagnet, since a translation takes one spin's atoms to the other's, which makes the two spins' bands the same at every k-point. None of the orders that were searched is one.", "The remaining notes are on the crystal's structure and ground state.", "Without a U, the gap in r²SCAN of a compound with moments on an open d shell can be several times too narrow."]}}